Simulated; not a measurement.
{"formula": "InSnSb", "space_group": "R3m", "property": "Bader charges", "method": {"name": "r²SCAN+rVV10, with Bader's analysis of the density", "program": "our DFT code", "known_error": "In our tests on over 100 crystals, our DFT code's and VASP's mean charges of an element differed by 0.01 e in the median, and by about 0.3 e at most, in perchlorates, where our DFT code's match a calculation with all the electrons."}, "notes": ["A Bader charge is not an oxidation state: in a salt it's usually smaller, and in an alloy it also counts how the atoms share the space.", "Our own script averages the atoms' charges, and gives any maximum of the density on a bond between two like atoms of a non-metal or metalloid to those atoms.", "Electrons between the atoms, as in an electride, count as an atom's unless the density has a maximum there.", "The values leave out spin–orbit coupling."], "values": {"mean_charges_e": {"In": 0.31, "Sn": 0.19, "Sb": -0.5}, "mean_basin_volumes_Å3": {"In": 26.5, "Sn": 27.8, "Sb": 32.9}}, "structure": {"cell": {"a": 4.25, "c": 33.469}, "sites": [["In", "3a", 0, 0, 0], ["In", "3a", 0, 0, 0.1647], ["Sn", "3a", 0, 0, 0.2722], ["Sn", "3a", 0, 0, 0.7728], ["Sb", "3a", 0, 0, 0.3897], ["Sb", "3a", 0, 0, 0.5542]], "relaxed_in": "r²SCAN+rVV10", "starting_structure": "a calculated one from the Alexandria database"}, "ground_state": {"method": "r²SCAN+rVV10", "program": "our DFT code", "energy_above_hull_meV_per_atom": 132, "magnetic_order": "none"}, "run_times": {"this_property": ["Our DFT code, r²SCAN+rVV10 single point with Bader charges (6 atoms, 675 k-points): 27 s on 4 vCPUs (AMD EPYC)."]}}